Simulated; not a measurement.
{"formula": "Li2Co3O6", "space_group": "Cc", "property": "electric field gradients and quadrupole couplings", "method": {"name": "r²SCAN+U (U = 2.3 eV on Co)", "program": "dft", "known_error": "In our tests on 74 crystals, none a known magnet or with a U, 83 quadrupole couplings lay typically 10% from the measured ones, but small ones can be far off, and in four salts with nearly degenerate d orbitals Fe's Mössbauer splittings were mostly 1.6 to 3 times too large."}, "notes": ["The gradients are for atoms at rest. Vzz is the tensor's principal value of largest size. A coupling is the size of eQVzz/h, for the isotope's tabulated quadrupole moment Q (Stone, IAEA, INDC(NDS)-0833, 2021). A site's number counts its element's sites in the structure's order.", "The gradients are those of the magnetic state, whose order, uneven filling of the orbitals or slight distortion can give a site a gradient or an asymmetry that the structure's symmetry forbids. Where it makes a site's atoms differ, the largest is given. An NQR line leaves out the hyperfine field of that order, which would split it.", "The remaining notes are on the crystal's structure and ground state.", "In our tests on oxides, the gap in r²SCAN with a U missed measured ones by 0.5 eV on average, and was about as often too wide as too narrow.", "r²SCAN+U can choose the wrong magnetic order, or give one to a crystal that really has none."], "caution": "The crystal's structure or ground state is in some doubt; see the notes after the results.", "values": {"sites": {"Li1": {"Vzz_1e21_V_per_m2": 0.039, "asymmetry": 0.5, "isotope": "7Li", "quadrupole_coupling_size_MHz": 0.038, "highest_NQR_line_MHz": 0.02}, "Li2": {"Vzz_1e21_V_per_m2": 0.061, "asymmetry": 0.07, "isotope": "7Li", "quadrupole_coupling_size_MHz": 0.059, "highest_NQR_line_MHz": 0.029}, "Co1": {"Vzz_1e21_V_per_m2": 15.3, "asymmetry": 0.18, "Vzz_axis": "at 60° to its shortest bond (to O)", "isotope": "59Co", "quadrupole_coupling_size_MHz": 155, "highest_NQR_line_MHz": 33.1}, "Co2": {"Vzz_1e21_V_per_m2": -1.94, "asymmetry": 0.25, "Vzz_axis": "towards a neighbouring O", "isotope": "59Co", "quadrupole_coupling_size_MHz": 19.7, "highest_NQR_line_MHz": 4.2}, "Co3": {"Vzz_1e21_V_per_m2": -1.75, "asymmetry": 0.29, "Vzz_axis": "towards a neighbouring O", "isotope": "59Co", "quadrupole_coupling_size_MHz": 17.8, "highest_NQR_line_MHz": 3.78}, "O1": {"Vzz_1e21_V_per_m2": 3.22, "asymmetry": 0.7, "isotope": "17O", "quadrupole_coupling_size_MHz": 1.99, "highest_NQR_line_MHz": 0.554}, "O2": {"Vzz_1e21_V_per_m2": 3.84, "asymmetry": 0.49, "isotope": "17O", "quadrupole_coupling_size_MHz": 2.38, "highest_NQR_line_MHz": 0.684}, "O3": {"Vzz_1e21_V_per_m2": 3.55, "asymmetry": 0.26, "isotope": "17O", "quadrupole_coupling_size_MHz": 2.2, "highest_NQR_line_MHz": 0.652}, "O4": {"Vzz_1e21_V_per_m2": 3.87, "asymmetry": 0.47, "isotope": "17O", "quadrupole_coupling_size_MHz": 2.4, "highest_NQR_line_MHz": 0.692}, "O5": {"Vzz_1e21_V_per_m2": 3.21, "asymmetry": 0.77, "isotope": "17O", "quadrupole_coupling_size_MHz": 1.99, "highest_NQR_line_MHz": 0.545}, "O6": {"Vzz_1e21_V_per_m2": 3.48, "asymmetry": 0.27, "isotope": "17O", "quadrupole_coupling_size_MHz": 2.15, "highest_NQR_line_MHz": 0.637}}}, "structure": {"cell": {"a": 8.363, "b": 4.83, "c": 10.047, "beta": 106.26}, "sites": [["Li", "4a", 0, 0.0825, 0], ["Li", "4a", 0.167, 0.4109, 0.5031], ["Co", "4a", 0.0777, 0.418, 0.242], ["Co", "4a", 0.2486, 0.0826, 0.7497], ["Co", "4a", 0.4124, 0.4156, 0.2426], ["O", "4a", 0.0502, 0.2475, 0.6412], ["O", "4a", 0.1104, 0.0914, 0.3481], ["O", "4a", 0.2064, 0.2504, 0.1409], ["O", "4a", 0.2789, 0.4258, 0.8481], ["O", "4a", 0.3775, 0.2513, 0.6409], ["O", "4a", 0.4541, 0.0849, 0.349]], "relaxed_in": "r²SCAN+U (U = 2.3 eV on Co)", "starting_structure": "a calculated one from the Materials Project"}, "ground_state": {"method": "r²SCAN+U", "program": "dft", "energy_above_hull_meV_per_atom": 46, "magnetic_order": "antiferromagnetic"}, "notes_on_the_results": {"notes": ["By Löwdin's projections, Co1's d orbitals hold 7.09 electrons, and dxy + dx²−y² − (dxz + dyz)/2 − dz² is +0.43, with z along the axis of Vzz; Co2's d orbitals hold 7.27 electrons, and dxy + dx²−y² − (dxz + dyz)/2 − dz² is −0.03, with z along the axis of Vzz; Co3's d orbitals hold 7.30 electrons, and dxy + dx²−y² − (dxz + dyz)/2 − dz² is −0.04, with z along the axis of Vzz. These counts move charge from anions to cations, so they compare only between sites with like neighbours, and to about 0.03 electron. A positive imbalance makes Vzz more positive, but uneven p orbitals, which aren't counted, often outweigh it.", "The remaining notes are on the crystal's structure and ground state.", "Another structure of this formula, one built by analogy with a form of Li₂Ni₃O₆, in space group P-1, lies 14 meV per atom below the crystal.", "The electrons with a U may settle in several states, and this is the lowest that a search found in this cell."]}, "run_times": {"this_property": ["r²SCAN+U single point with electric field gradients (44 atoms, 120 k-points, spin-polarised): 12 min on 16 vCPUs (Intel Xeon).", "r²SCAN+U single point (44 atoms, 120 k-points, spin-polarised): 17 min on 16 vCPUs (Intel Xeon).", "Together these used 7.7 vCPU-hours."]}}